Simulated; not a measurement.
{"formula": "K3B6O10Br", "space_group": "R3m", "property": "the gap, split-off energies, and Rashba and valley splittings of an insulator", "method": {"name": "a study of the band edges with spin–orbit coupling, starting from the crystal as relaxed in r²SCAN", "program": "dft", "settings": {"functional": "r2SCAN"}, "run_in": "r²SCAN with spin–orbit coupling", "as_run": ["The DFT code calculated the crystal again in r²SCAN with spin–orbit coupling, self-consistently and with no atom moved."], "in_general": "The DFT code finds the band edges self-consistently with spin–orbit coupling, on the ground state's structure. A Rashba or other linear coefficient is half the slope at which the spins' branches part, from where time reversal joins them. In r²SCAN, split-off energies lie typically 5% under the measurements in Carrier and Wei (arXiv:cond-mat/0403409). One giant Rashba splitting matches Sakano's photoemission (arXiv:1205.3005). The gaps are too narrow. The DFT code gives the levels and spins. Our own scripts take their differences and slopes, and take the crystal field out of a split-off energy by Hopfield's model."}, "notes": ["The DFT code calculated the crystal again in r²SCAN with spin–orbit coupling, self-consistently and with no atom moved."], "caution": "Some of these results are doubtful; see the notes after them.", "values": {"band_gap_with_spin–orbit_coupling_in_r²SCAN_in_eV": 5.81, "split-off_energy_of_the_valence_edge_in_r²SCAN_in_eV": null, "spin_splitting_at_the_valence_edge_in_r²SCAN_in_meV": 20, "linear_coefficient_of_the_valence_edge's_spin_splitting_in_r²SCAN_in_eV_Å": 0.12, "share_of_Rashba's_pattern_in_the_valence_edge's_spins_in_r²SCAN_in_%": 100, "share_of_the_valence_edge's_spins_on_one_axis_in_r²SCAN_in_%": 50, "overall_share_of_the_valence_edge's_spins_on_one_axis_in_r²SCAN_in_%": 50, "split-off_energy_of_the_conduction_edge_in_r²SCAN_in_eV": null, "spin_splitting_at_the_conduction_edge_in_r²SCAN_in_meV": 0, "linear_coefficient_of_the_conduction_edge's_spin_splitting_in_r²SCAN_in_eV_Å": 0.0, "share_of_Rashba's_pattern_in_the_conduction_edge's_spins_in_r²SCAN_in_%": 0, "share_of_the_conduction_edge's_spins_on_one_axis_in_r²SCAN_in_%": null, "overall_share_of_the_conduction_edge's_spins_on_one_axis_in_r²SCAN_in_%": null, "valley_splitting_of_the_valence_edge_in_r²SCAN_in_meV": 0}, "structure": {"cell": {"a": 10.114, "c": 8.859}, "sites": [["K", "9b", 0.1527, 0.8473, 0], ["B", "9b", 0.1501, 0.8499, 0.5538], ["B", "9b", 0.2461, 0.7539, 0.3359], ["O", "3a", 0, 0, 0.6624], ["O", "9b", 0.2222, 0.7778, 0.4928], ["O", "18c", 0.1002, 0.4328, 0.2572], ["Br", "3a", 0, 0, 0.2205]], "relaxed_in": "r²SCAN", "starting_structure": "a measured one from the Crystallography Open Database"}, "notes_on_the_results": {"notes": ["Band gap with the coupling: 5.81 eV, indirect, from a point near k = (0.08, 0.08, 0) to Γ, against 5.93 eV without it. At the conduction edge's k-point the direct gap is only 5.1 meV wider. Here k is in the reciprocal axes of the conventional cell.", "Without the coupling, the valence edge at Γ has three levels within 76 meV. With it, the second pair of levels there lies 55 meV lower than the first, and the third 462 meV lower. The closest fit to one threefold level has a split-off energy of 431 meV. That doesn't count as a value, since without the coupling another level lies only 275 meV beyond them, and may be among those pairs.", "Without the coupling, the conduction edge isn't a threefold level that lies clear of the other bands, so it gets no split-off energy.", "Spins at the valence edge: the band's two branches lie 20 meV apart. The edge lies 0.103 Å⁻¹ from Γ, where time reversal makes them meet, and 5.1 meV higher than the band there. Near Γ they part by 2αk, with a linear coefficient α of 0.12 eV Å across [0 0 1] and next to nothing along it. The spins circle round the point at right angles to k, in Rashba's pattern. Their component along any one axis makes up at most 50% of their squared length, with each direction of k weighted by its splitting squared. Rashba's pattern makes up 100% of the spins' squared length, with the same weights.", "Spins at the conduction edge: the band's two branches lie within 1 meV of each other. Near Γ they have no splitting that is linear in k, or one with a coefficient under 0.05 eV Å."]}, "run_times": {"this_calculation": ["r²SCAN+SOC single point with band energies (20 atoms, 54 k-points, with a search for the band edges over many further k-points): 35 s on 16 vCPUs (AMD EPYC)."]}}